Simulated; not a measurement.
{"formula": "Pr2GeBrCl", "space_group": "P3m1", "property": "refractive index and optical absorption", "method": {"name": "r²SCAN+rVV10 by independent particles, moved to HSE06's gap, without excitons, local fields, phonons or spin–orbit coupling", "program": "our DFT code", "known_error": "We have no test with 4f electrons held in the core, and in our tests on 54 other crystals with direct gaps over 1.2 eV, it missed the refractive index measured below the gap by 3% on average."}, "notes": ["Local fields would lower the index and the absorption most for light polarised perpendicular to its layers. In our tests on four layered semiconductors, that index less the one within the layers was 0.2 to 0.6 too high, so a large birefringence may be half the real one, and a small one many times too small or of the wrong sign. The 4f electrons of Pr are held in the core, so every transition from or to them is missing, and the real crystal can absorb light below these onsets.", "The onsets share the error of HSE06's gap. In our tests on six semiconductors with 4f electrons in the core, HSE06's gap was narrower than the measured one, mostly an edge of absorption, by 0.35 eV on average and by up to 0.6.", "The remaining notes are on the crystal's structure and ground state.", "Pr is calculated as trivalent, with its 4f electrons held in the core, so their moment and levels are left out. Its PAW file is pslibrary's, regenerated with an added f projector that was set by agreement with VASP."], "caution": "Some of these results are doubtful; see the notes after them.", "values": {"refractive_index_at_long_wavelengths": 3.52, "electronic_permittivity": 12.7, "refractive_index_at_589_nm": 2.24, "refractive_index_at_589_nm_by_polarisation": {"across c": 1.67, "along c": 3.38}, "birefringence_at_long_wavelengths": 1.109, "birefringence_at_589_nm": 1.706, "abbe_number": null, "onset_of_direct_absorption_at_1_per_μm_eV": 0.77, "onset_above_band_gap_eV": 0.32, "onset_of_direct_absorption_at_10_per_μm_eV": 0.88, "direct_absorption_at_589_nm_per_μm": 33, "efficiency_of_an_ideal_solar_cell_0.5_μm_thick_by_direct_absorption_percent": 10.0}, "structure": {"cell": {"a": 4.306, "c": 9.493}, "sites": [["Pr", "1a", 0, 0, 0], ["Pr", "1b", "1/3", "2/3", 0.3556], ["Ge", "1c", "2/3", "1/3", 0.1796], ["Br", "1a", 0, 0, 0.545], ["Cl", "1b", "1/3", "2/3", 0.8393]], "relaxed_in": "r²SCAN+rVV10", "starting_structure": "a calculated one from the Open Quantum Materials Database"}, "ground_state": {"method": "r²SCAN+rVV10", "program": "our DFT code", "energy_above_hull_meV_per_atom": 7, "magnetic_order_without_4f_moments": "none"}, "notes_on_the_results": {"notes": ["Every transition is moved up by 0.22 eV, which makes the least direct gap 0.77 eV, as in HSE06. The band gap in HSE06 is 0.45 eV, and without phonons nothing is absorbed between the two.", "The transition across r²SCAN+rVV10's least direct gap, at M, is allowed: its Kane energy 2|p|²/m is 1.33 eV, as a mean over polarisations (2.0 across c and 0.00 along c).", "Some polarisation reaches 1 per μm at 0.77 eV, and at 1.23 eV all of them do, a spread of 0.46 eV. By axis, it is first reached at 0.77 eV across c and 1.23 eV along c.", "Up to 8 eV, the mean ε₂, smoothed by 0.1 eV, has peaks of 14 at 1.0 eV, 8.1 at 4.8 eV, 7.9 at 6.8 eV and 4.7 at 7.7 eV.", "Light of 589 nm lies above the direct gap, so the index there is the real part of a complex one, which we haven't tested and which can change fast with the wavelength. The mean index doesn't rise from 656 nm to 486, where it is 2.83 and 2.01, so it has no Abbe number.", "The mean indices, the absorption, its onsets and the efficiency are from n and k averaged over the three principal polarisations, whose permittivities are the eigenvalues of the complex tensor. The electronic permittivity is the mean of those eigenvalues in the static limit, and so needn't be the mean index squared. At 589 nm the three polarisations have indices of 1.67, 1.67 and 3.38, and coefficients 4πk/λ of 41, 41 and 17 per μm. Where the polarisations differ much, a real film or powder can be far from their mean, depending on its grains' size and orientation. Strong transitions at lower photon energies push at least one polarisation's ε₁ near or below zero there. Local fields and those transitions' lifetimes would move and weaken that resonance, so the values at this wavelength are only rough.", "Sunlight (AM1.5G) offers 66.8 mA/cm² above the band gap of 0.45 eV, of which a film 500 nm thick on a mirror, with no reflection at its front, absorbs 56.6 by direct transitions. With only the radiative loss of a perfect absorber with that gap, a film's efficiency would be 10.0%.", "Where absorption is strong near so narrow a direct gap, a small error in that gap changes the index greatly, even at long wavelengths. So the index, the permittivity and any birefringence may be far off.", "The remaining notes are on the crystal's structure and ground state.", "In r²SCAN+rVV10, a gap as narrow as this crystal's is often half the real one, or less."]}, "run_times": {"this_property": ["Our DFT code, HSE06 single point with band energies, 2 runs (5 atoms, 144 k-points): 97 s (bands at 4 k-points) and 2.2 min (bands at 6 k-points) on 16 vCPUs (Intel Xeon).", "Our DFT code, r²SCAN+rVV10 single point with independent-particle optics (5 atoms, 243 k-points, 63 bands, k·p interpolation between the k-points): 56 s on 4 vCPUs (Intel Xeon).", "Our DFT code, r²SCAN+rVV10 single point with independent-particle optics (5 atoms, 243 k-points, 1 k-point for the optics, 19 empty bands): 38 s on 4 vCPUs (Intel Xeon).", "Together these used 68 vCPU-minutes."]}}